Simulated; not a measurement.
{"film": "amorphous InGaZnO₄ (cooled at 270 K/ps)", "defect": "an oxygen vacancy", "method": "Plane-wave PAW DFT in VASP 6.6.1, with the potentials In_d, Ga_d_GW, Zn, O and H, at 450 eV, in a periodic amorphous cell of about 72 metal atoms, made self-consistent at the one k-point (¼, ¼, ¼). Each run begins with a rough one in PBEsol, which in a charged cell gives a BRMIX warning, as it starts from neutral atoms. Every run is a single point at a structure that r²SCAN relaxed in our DFT code, in a cell that a learned potential had quenched. A defect's structure is a minimum from a search about one site. It needn't be the lowest there, nor its charge the stable one. The cell has one defect for about 100 O, and a uniform background cancels any charge. Its O are matched to the perfect film's by the least movement, which also names any vacant site, and a distance from the defect is from the nearest of that site and its H. The O K edge is the absorption of X-rays by one O's 1s electron, in the dipole approximation, as the mean of three polarisations. The cell is made self-consistent, without spin, with a whole 1s electron or half of one taken from that O and from the cell, in the meta-GGA r²SCAN or LAK. With that density held, the empty levels are found at four special k-points. A line's energy is its level, plus the cost in total energy of the whole hole in the same functional, plus one constant for each method, which puts crystalline ZnO's highest peak at 537.6 eV, the median of seven published spectra, which span 1.1 eV. Lines are Gaussians, 1 eV wide at half height, and there are no vibrations or excitations of a second electron. Everything is for 528 to 548 eV. The edge is where the cross-section first reaches 0.25 Mb, the mean energy is weighted by it, and a peak is a maximum that stands out by 3% of the highest. An initial-state shift is the depth of r²SCAN's 1s level with no hole, less the mean in the perfect cell. For that, the levels of the half of the atoms that lie furthest from the defect are aligned with the perfect cell's. The O is the hydroxyl's, or at a vacancy the one within 4 Å whose level the vacancy changes most, up or down. It's compared with the O at the same site of the perfect film. A film's spectrum would be the mean over all its O. The initial-state shifts aren't corrected for the charged defect's periodic images or background. In, Ga and Zn count as bonded to O within 2.65, 2.35 and 2.5 Å, and to H within 2.45, 2.2 and 2.25, and H to O within 1.3.", "film's_making": "The film is modelled by 8 cubic, periodic and stoichiometric cells of 168 atoms, with no surface and no hydrogen of their own. A learned potential cooled each from a melt, at 270 K/ps from 1,900 to 700 K, at no pressure. r²SCAN relaxed the cells to zero pressure, though a cube keeps a shear stress of about 1 GPa, and aged them: it put a vacancy (neutral, and +2) or a proton at each O, or a hydride beside each metal atom, relaxed, undid that and relaxed again, and kept any form that was over 0.04 eV lower with no O–O or metal–metal bond. A wider search can still find lower ones. A sputtered or ALD film isn't made so, and its structure may differ.", "known_errors": "At three sites in r²SCAN with a whole hole, a 3×3×3 mesh in place of the four k-points changed the cross-section by 1% on average, and moved the edge and peaks by at most 0.1 eV, though a faint peak can come or go. No larger cell was tried, and no second code has repeated a spectrum.", "lab_check": "Six measured peaks of crystalline β-Ga₂O₃, In₂O₃ and Mg(OH)₂ were compared with our nearest ones. On the scale that we had fixed beforehand, from the highest peaks of ZnO and MgO, r²SCAN's with a whole hole were 1.0 eV off on average, or 30% of the peaks' spacing, which misses our bar of 15%. That matched different peaks of MgO, so after seeing the spectra we set the scale here on ZnO alone. On it the miss is 0.5 eV (15%) with a whole hole in either functional, which is no fresh test. Half a hole does as well on the oxides, but gives no separate first peak in the hydroxide. The heights weren't checked, and we found no measured spectrum of a film like these or of a defect.", "series": "O K edges: oxygen vacancies in amorphous InGaZnO₄ (cooled at 270 K/ps)", "cell": {"name": "cell 1, site 146", "atoms_with_no_defect": "In24 Ga24 Zn24 O96", "side_Å": 13.06, "film's_density_g/cm³": 5.75}, "charge": "+2", "metals_about_the_vacant_site_in_the_perfect_film": "In2Zn2", "atoms_within_4_Å_of_the_defect_or_described_below,_by_their_numbers_in_this_cell,_xyz_in_Å": "the vacant site: 0.00 0.00 0.00; Zn 68: 1.43 -0.64 -0.06; O 149: -0.32 -1.41 -0.88; O 86: 0.76 1.08 -1.16; Zn 54: -0.86 0.23 -1.72; O 121: 0.63 -1.64 1.65; In 4: 0.41 2.48 0.29; In 7: -1.30 -2.07 0.88; O 154: -2.37 1.10 -0.85; O 150: -1.33 2.17 1.56; Ga 43: -2.72 0.99 0.95; O 136: -2.47 -0.60 1.82; O 148: 3.15 0.08 0.70; O 163: 2.26 -2.58 -0.33; O 105: 1.89 2.28 1.77; Ga 33: 2.21 1.51 -2.46; In 22: 0.61 -3.11 -1.81; O 111: -1.77 -0.40 -3.28; Zn 67: 0.75 -1.13 3.51; O 116: 3.07 -0.15 -2.23; Ga 44: 1.54 -3.26 1.33; O 165: -0.16 -3.87 0.06; O 91: 2.85 2.55 -0.99", "about_this_form": ["The film doesn't go back once this defect is undone, so its changes include a lasting rearrangement."], "O": "atom 86", "is": "the most changed O within 4 Å", "neighbours_(and_how_many_O_each_metal_has)": "Zn at 1.92 Å (4 O), Ga at 1.99 Å (5 O), In at 2.05 Å (4 O), Zn at 2.14 Å (5 O)", "from_the_defect_Å": 1.76, "in_the_perfect_film": "Ga at 1.90 Å (5 O), Zn at 1.98 Å (4 O), Zn at 2.05 Å (4 O), In at 2.19 Å (5 O)", "moved_from_there_Å": 1.23, "initial-state_shift_in_r²SCAN_eV": 0.43, "of_which_the_change_from_the_perfect_film_eV": 0.38, "absorption_in_the_perfect_film": {"cross-section_in_Mb_at_every_0.5_eV_from_528_eV": {"r²SCAN, whole hole": "0.00 0.00 0.00 0.00 0.00 0.01 0.03 0.08 0.19 0.34 0.50 0.73 0.97 1.14 1.05 0.81 0.82 0.97 0.95 0.78 0.64 0.60 0.68 0.78 0.68 0.53 0.46 0.44 0.43 0.44 0.41 0.37 0.33 0.32 0.32 0.33 0.35 0.34 0.34 0.36 0.38", "r²SCAN, half a hole": "0.00 0.00 0.00 0.00 0.01 0.02 0.06 0.13 0.23 0.32 0.44 0.63 0.90 1.06 0.94 0.81 0.97 1.16 1.12 0.93 0.78 0.79 1.01 1.06 0.84 0.65 0.58 0.57 0.58 0.58 0.52 0.45 0.41 0.38 0.38 0.40 0.40 0.39 0.41 0.42 0.41", "LAK, whole hole": "0.00 0.00 0.00 0.00 0.00 0.01 0.03 0.09 0.20 0.35 0.52 0.75 1.00 1.14 1.00 0.79 0.84 0.94 0.87 0.71 0.59 0.57 0.67 0.74 0.63 0.49 0.43 0.42 0.43 0.44 0.41 0.36 0.32 0.30 0.30 0.32 0.34 0.34 0.34 0.36 0.37"}, "peaks_in_eV_(and_Mb)": {"r²SCAN, whole hole": "534.6 (1.15), 536.7 (0.99), 539.5 (0.78)", "r²SCAN, half a hole": "534.5 (1.06), 536.6 (1.17), 539.3 (1.08)", "LAK, whole hole": "534.5 (1.14), 536.5 (0.94), 539.4 (0.75)"}, "edge_eV": {"r²SCAN, whole hole": 532.22, "r²SCAN, half a hole": 532.11, "LAK, whole hole": 532.16}, "mean_energy_eV": {"r²SCAN, whole hole": 538.61, "r²SCAN, half a hole": 538.92, "LAK, whole hole": 538.56}}, "absorption_with_the_defect": {"cross-section_in_Mb_at_every_0.5_eV_from_528_eV": {"r²SCAN, whole hole": "0.00 0.00 0.00 0.00 0.00 0.01 0.08 0.18 0.31 0.49 0.75 0.97 0.97 0.89 0.86 0.80 0.67 0.64 0.65 0.57 0.44 0.37 0.42 0.57 0.74 0.73 0.64 0.58 0.60 0.62 0.56 0.52 0.51 0.50 0.42 0.33 0.31 0.35 0.38 0.38 0.36", "r²SCAN, half a hole": "0.00 0.00 0.00 0.00 0.00 0.03 0.09 0.20 0.35 0.51 0.72 0.94 1.03 0.98 0.97 0.91 0.83 0.83 0.79 0.65 0.48 0.43 0.50 0.64 0.76 0.82 0.80 0.77 0.81 0.76 0.66 0.63 0.67 0.61 0.47 0.40 0.40 0.44 0.44 0.42 0.38", "LAK, whole hole": "0.00 0.00 0.00 0.00 0.00 0.03 0.10 0.21 0.35 0.57 0.85 0.96 0.89 0.84 0.79 0.71 0.63 0.61 0.60 0.51 0.41 0.35 0.40 0.56 0.72 0.71 0.62 0.56 0.58 0.61 0.56 0.51 0.50 0.50 0.42 0.32 0.30 0.34 0.37 0.37 0.34"}, "peaks_in_eV_(and_Mb)": {"r²SCAN, whole hole": "533.7 (0.99), 540.2 (0.76), 542.4 (0.63)", "r²SCAN, half a hole": "534.0 (1.03), 540.6 (0.82), 542.0 (0.81), 544.0 (0.67), 546.9 (0.44)", "LAK, whole hole": "533.4 (0.96), 540.2 (0.74), 542.4 (0.61), 547.2 (0.37)"}, "edge_eV": {"r²SCAN, whole hole": 531.78, "r²SCAN, half a hole": 531.67, "LAK, whole hole": 531.68}, "mean_energy_eV": {"r²SCAN, whole hole": 538.87, "r²SCAN, half a hole": 539.06, "LAK, whole hole": 538.8}}, "change_from_the_perfect_film_eV": {"edge": {"r²SCAN, whole hole": -0.44, "r²SCAN, half a hole": -0.44, "LAK, whole hole": -0.48}, "mean energy": {"r²SCAN, whole hole": 0.26, "r²SCAN, half a hole": 0.13, "LAK, whole hole": 0.24}}, "run_times": ["r²SCAN ground state, with core levels and field gradients, in VASP, 2 runs (167 to 168 atoms): 793 to 1,050 s each on 16 vCPUs (AMD EPYC).", "r²SCAN single point with a core hole, and its absorption at that density, in VASP, 2 runs (167 to 168 atoms): 1,394 to 2,369 s each on 16 vCPUs (AMD EPYC).", "r²SCAN single point with half a core hole, and its absorption at that density, in VASP, 2 runs (167 to 168 atoms): 1,789 to 1,920 s each on 16 vCPUs (AMD EPYC).", "LAK single point with a core hole, and its absorption at that density, in VASP, 2 runs (167 to 168 atoms): 1,681 to 4,076 s each on 16 vCPUs (AMD EPYC, Intel Xeon).", "LAK ground state, with core levels and field gradients, in VASP, 2 runs (167 to 168 atoms): 1,173 to 1,327 s each on 16 vCPUs (AMD EPYC, Intel Xeon)."]}